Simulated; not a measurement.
{"material": "amorphous SiO₂/largely crystalline HfO₂ with an oxide layer of B, at 3.6×10¹⁴ cations/cm²", "family": "thinner and thicker dipole layers between amorphous silica and largely crystalline hafnia", "design": {"dopant": "B", "codopant": null, "share": 50, "cations": 4}, "added_cations_1e14_per_cm2": {"B": 3.63}, "method": "Learned potentials made this structure. NEP89 quenched the two films, and PET-MAD relaxed them, and then, with every mass set to 25 u, melted the middle of the stack at 5000 K, held it at 3200 K for 4.5 ps, cooled it to 1400 K in 9 ps and then to 100 K, and relaxed it. r²SCAN at 500 eV (PAW, Γ point, dipole correction) then relaxed it for up to 12 steps, towards 0.12 eV/Å. Atoms tagged 0 stayed where the potentials put them, and those tagged 2 moved as one body. The undoped stacks' and crystalline oxides' values were calculated beforehand in the DFT code, with the same PAW files. A threshold shift is the vacuum step of a blank, which is the same stack with a layer of HfO₂, less this stack's. The blank's layer has as many cations as this one. What HSE06 adds to the blank is taken from a blank with eight. No cell was tested for whether bonds still join the silica to the hafnia.", "check_against_measurements": "At this dose the method failed its check. With La, Al and Y, mean shifts from the blank were 0.165 V off, where predicting no shift gives 0.166, though the three came out in the measured order. From the stack with no layer, which wasn't the check's zero, they were 0.05 V off. The measured values were interpolated or scaled from other doses, and the other elements and quantities are unchecked at this one. No measured shift was compared for B.", "limits": "There is no silicon channel, gate metal or fixed charge, and the layer was put at the interface by hand. The potentials have no explicit long-range electrostatics. PET-MAD's energies favour large dipoles more than r²SCAN's do, so it probably exaggerates differences between layers. The slab's free faces can set its gap. The melt's height is fixed by an assumed volume for each oxide, which the added thickness mostly repeats.", "note": "This is one small glass. Its step scatters from glass to glass by 0.6 to 1.2 V, depending on the layer, so only the mean of many is a prediction. A state's shares are as the DFT code divides it among the atoms, and another division would give other shares.", "zero_of_the_shifts": "The blank only adds HfO₂ to HfO₂, which should shift nothing, yet its vacuum step lies 0.21 ± 0.05 V from that of the stack with no layer, for an unknown cause. So the zero of these shifts is unsure by about that much, and those from the blank were mostly more negative than the measured ones. This layer's mean shift is negative from the blank and positive from the stack with no layer, so the calculation doesn't show which way it moves a threshold.", "threshold_shift_of_all_cells_V": {"mean": -0.098, "standard_error": 0.08, "cells": 127, "mean_from_the_stack_with_no_layer": 0.111}, "r2SCAN": {"vacuum_step_hafnia_less_silica_eV": -1.82, "slab_gap_eV": 4.233, "highest_filled_state_shares": {"Si": 0.0, "O": 0.95, "Hf": 0.05, "B": 0.0}, "lowest_empty_state_shares": {"Si": 0.0, "O": 0.39, "Hf": 0.61, "B": 0.0}, "threshold_shift_V": 0.38, "largest_force_left_eV_per_angstrom": 0.381, "dopants": {"B": {"effective_coordination_number": 2.94, "oxygen_bond_angstrom": 1.376, "share_of_its_oxygens_on_Si": 0.17, "share_of_its_oxygens_on_Hf": 0.92}}, "Si_O_Si_bridges": 43, "oxygens_on_one_Si": 10, "O_O_bonds": 0}, "structure_from_the_learned_potentials": {"cell_angstrom": [10.5, 10.5, 28.0], "elements": "Si Si Si O O Si O Si O O O O O Si O Si O Si O O O Si O O Si O O O O O Si Si Si O Si Si O Si O O O O Si O Si O O O O O Si Si O O O Si Si O O O Si O O Si O O O O O O O O O O Hf O Hf Hf Hf O O Hf O O O O O O Hf Hf O Hf Hf O O Hf Hf O O Hf Hf Hf O O O Hf O Hf O Hf Hf O O O O O Hf O O Hf O O O O O O O O O O Hf O O O O O Hf O O Hf O O O Hf O O O B O B B O O B", "tags": "0111111110000101010111011111001000110011111001111100000000010000100101112111222211211221122121221212212121112212111211221111212112112221212222211111111111", "positions_angstrom": [[6.223, 4.49, 6.707], [6.12, 4.531, 9.752], [8.218, 2.603, 10.906], [6.286, 3.106, 14.875], [6.009, 8.397, 16.753], [1.082, 5.425, 11.143], [1.005, 4.708, 9.706], [9.849, 5.674, 13.573], [10.444, 5.008, 12.211], [4.187, 0.811, 6.057], [7.568, 8.087, 6.159], [6.368, 3.982, 8.235], [7.666, 4.291, 5.96], [0.529, 6.836, 15.927], [9.73, 7.758, 7.64], [4.781, 0.426, 12.201], [4.166, 2.169, 8.251], [7.346, 10.348, 13.665], [9.373, 4.705, 7.894], [8.57, 2.697, 12.457], [4.528, 9.38, 12.58], [3.539, 8.189, 12.15], [4.89, 8.663, 6.512], [2.77, 7.569, 13.431], [9.124, 8.291, 12.051], [6.637, 6.013, 10.19], [8.462, 7.511, 10.785], [6.553, 9.154, 10.571], [3.679, 10.112, 8.35], [10.27, 10.38, 7.367], [7.262, 10.328, 9.624], [9.988, 9.17, 8.381], [6.169, 7.696, 6.968], [6.127, 0.39, 8.532], [6.994, 7.6, 10.077], [4.064, 5.312, 11.492], [9.416, 6.224, 5.61], [9.2, 7.764, 6.105], [9.421, 3.192, 9.985], [2.497, 5.037, 11.78], [3.788, 1.398, 13.082], [10.43, 9.1, 11.497], [1.133, 8.551, 10.557], [8.571, 9.499, 9.058], [10.389, 3.931, 8.906], [4.306, 6.941, 11.436], [7.883, 1.074, 10.426], [6.851, 3.449, 10.676], [1.006, 6.962, 10.714], [8.18, 9.386, 12.701], [9.216, 4.729, 6.264], [3.746, 9.859, 6.73], [6.428, 7.874, 8.591], [5.076, 3.48, 6.102], [2.205, 9.547, 6.19], [0.645, 10.102, 6.034], [0.906, 2.618, 6.365], [0.977, 9.071, 9.001], [0.717, 1.18, 5.562], [4.528, 4.634, 10.094], [3.995, 2.358, 6.631], [5.842, 6.102, 6.669], [2.51, 2.918, 6.239], [4.596, 0.791, 9.013], [4.545, 0.839, 10.638], [0.59, 2.769, 7.985], [10.373, 3.712, 5.688], [2.573, 8.97, 11.102], [10.183, 8.895, 5.339], [5.358, 7.384, 14.746], [6.266, 0.719, 12.775], [7.878, 3.346, 18.608], [9.832, 4.69, 20.839], [6.026, 0.797, 16.971], [3.485, 6.965, 15.146], [10.336, 4.027, 18.147], [1.084, 0.555, 21.132], [6.332, 8.463, 22.229], [2.828, 3.217, 22.231], [6.332, 9.937, 20.84], [2.176, 3.854, 18.127], [9.694, 1.889, 18.212], [6.332, 1.965, 20.646], [10.407, 0.663, 16.818], [4.593, 5.849, 18.829], [4.58, 1.92, 22.604], [1.082, 1.925, 22.604], [4.58, 0.869, 19.057], [6.43, 1.935, 18.515], [9.832, 3.219, 22.231], [2.834, 9.94, 20.845], [9.67, 7.64, 18.648], [6.329, 3.216, 22.231], [4.549, 8.473, 18.822], [1.082, 7.173, 22.605], [9.835, 8.468, 22.233], [4.493, 3.597, 14.353], [2.832, 1.967, 20.646], [1.068, 1.282, 19.028], [4.582, 0.553, 21.131], [4.58, 5.802, 21.124], [8.145, 2.799, 14.408], [6.335, 7.214, 20.642], [6.55, 9.429, 14.727], [8.078, 1.92, 22.602], [1.37, 10.082, 16.172], [2.931, 0.59, 17.148], [2.83, 2.05, 18.559], [8.083, 7.17, 22.598], [1.081, 5.806, 21.128], [4.649, 9.982, 17.429], [1.078, 4.367, 22.658], [8.769, 4.816, 14.396], [1.153, 5.86, 18.982], [9.749, 6.464, 16.908], [4.581, 4.361, 22.652], [6.397, 7.346, 18.49], [1.967, 6.501, 16.659], [9.838, 1.969, 20.647], [2.833, 8.466, 22.231], [3.252, 8.592, 16.552], [8.87, 2.934, 16.361], [0.594, 5.894, 14.627], [8.141, 0.833, 18.977], [8.08, 4.363, 22.653], [6.379, 5.411, 17.413], [9.834, 9.94, 20.844], [1.054, 8.54, 18.429], [5.02, 3.506, 18.194], [6.331, 4.687, 20.839], [2.687, 7.451, 18.417], [8.229, 6.078, 18.987], [4.584, 7.168, 22.598], [2.831, 7.217, 20.644], [9.843, 7.219, 20.645], [0.463, 8.4, 15.604], [8.081, 5.802, 21.126], [8.004, 8.565, 18.535], [2.829, 4.689, 20.842], [8.082, 0.552, 21.131], [4.584, 9.61, 22.656], [8.081, 9.612, 22.657], [1.084, 9.615, 22.661], [8.47, 4.675, 17.307], [2.941, 2.436, 14.938], [3.94, 5.099, 15.413], [9.377, 7.171, 13.186], [5.284, 4.839, 18.104], [2.108, 0.249, 14.458], [6.037, 8.37, 15.351], [2.886, 1.321, 14.18], [4.816, 4.586, 12.7], [8.288, 0.829, 14.478], [1.069, 4.578, 18.379]]}, "structure_after_r2SCAN": {"cell_angstrom": [10.5, 10.5, 28.0], "elements": "Si Si Si O O Si O Si O O O O O Si O Si O Si O O O Si O O Si O O O O O Si Si Si O Si Si O Si O O O O Si O Si O O O O O Si Si O O O Si Si O O O Si O O Si O O O O O O O O O O Hf O Hf Hf Hf O O Hf O O O O O O Hf Hf O Hf Hf O O Hf Hf O O Hf Hf Hf O O O Hf O Hf O Hf Hf O O O O O Hf O O Hf O O O O O O O O O O Hf O O O O O Hf O O Hf O O O Hf O O O B O B B O O B", "tags": "0111111110000101010111011111001000110011111001111100000000010000100101112111222211211221122121221212212121112212111211221111212112112221212222211111111111", "positions_angstrom": [[6.223, 4.49, 6.707], [6.188, 4.535, 9.766], [8.281, 2.604, 10.901], [6.783, 3.17, 14.733], [7.053, 8.41, 16.468], [1.119, 5.488, 11.083], [1.006, 4.784, 9.645], [10.159, 5.784, 13.59], [10.521, 5.039, 12.19], [4.187, 0.811, 6.057], [7.568, 8.087, 6.159], [6.368, 3.982, 8.235], [7.666, 4.291, 5.96], [1.287, 7.001, 15.627], [9.73, 7.758, 7.64], [4.906, 0.63, 12.165], [4.166, 2.169, 8.251], [7.401, 10.475, 13.629], [9.373, 4.705, 7.894], [8.748, 2.734, 12.421], [4.579, 9.598, 12.504], [3.639, 8.362, 12.081], [4.89, 8.663, 6.512], [3.215, 7.603, 13.437], [9.123, 8.307, 12.11], [6.722, 6.016, 10.158], [8.457, 7.525, 10.856], [6.58, 9.178, 10.566], [3.679, 10.112, 8.35], [10.27, 10.38, 7.367], [7.277, 10.346, 9.612], [9.988, 9.17, 8.381], [6.169, 7.696, 6.968], [6.127, 0.39, 8.532], [7.021, 7.621, 10.072], [4.122, 5.547, 11.477], [9.416, 6.224, 5.61], [9.2, 7.764, 6.105], [9.46, 3.194, 9.983], [2.566, 5.185, 11.687], [4.096, 1.746, 13.074], [10.364, 9.187, 11.504], [1.094, 8.628, 10.589], [8.571, 9.499, 9.058], [10.389, 3.931, 8.906], [4.337, 7.165, 11.185], [7.934, 1.086, 10.404], [6.908, 3.456, 10.714], [0.985, 7.04, 10.742], [8.074, 9.263, 12.838], [9.216, 4.729, 6.264], [3.746, 9.859, 6.73], [6.428, 7.874, 8.591], [5.076, 3.48, 6.102], [2.205, 9.547, 6.19], [0.645, 10.102, 6.034], [0.906, 2.618, 6.365], [0.977, 9.071, 9.001], [0.717, 1.18, 5.562], [4.63, 4.642, 10.229], [3.995, 2.358, 6.631], [5.842, 6.102, 6.669], [2.51, 2.918, 6.239], [4.596, 0.791, 9.013], [4.578, 0.966, 10.617], [0.59, 2.769, 7.985], [10.373, 3.712, 5.688], [2.496, 9.093, 11.2], [10.183, 8.895, 5.339], [6.214, 7.436, 14.441], [6.433, 0.858, 12.658], [8.828, 3.559, 18.435], [10.773, 4.875, 20.589], [7.018, 0.984, 16.778], [4.348, 6.924, 14.902], [11.256, 4.214, 17.768], [2.024, 0.74, 20.882], [7.273, 8.648, 21.979], [3.769, 3.402, 21.981], [7.273, 10.122, 20.589], [3.08, 3.98, 17.974], [10.555, 2.088, 18.05], [7.273, 2.15, 20.396], [11.09, 0.716, 16.718], [5.467, 6.022, 18.567], [5.521, 2.105, 22.354], [2.023, 2.11, 22.354], [5.521, 1.026, 18.794], [7.35, 2.154, 18.295], [10.773, 3.404, 21.981], [3.774, 10.125, 20.595], [10.591, 7.8, 18.394], [7.27, 3.4, 21.98], [5.525, 8.646, 18.531], [2.023, 7.358, 22.354], [10.776, 8.653, 21.983], [4.993, 3.742, 14.338], [3.773, 2.152, 20.396], [2.014, 1.402, 18.758], [5.523, 0.738, 20.88], [5.521, 5.986, 20.874], [8.632, 2.771, 14.395], [7.276, 7.398, 20.392], [6.389, 9.794, 14.758], [9.019, 2.105, 22.352], [2.084, 10.157, 16.237], [3.857, 0.56, 16.948], [3.77, 2.158, 18.281], [9.024, 7.355, 22.348], [2.022, 5.991, 20.878], [5.654, 10.116, 17.075], [2.019, 4.552, 22.407], [9.272, 4.907, 14.639], [2.066, 6.026, 18.714], [10.561, 6.628, 16.678], [5.522, 4.546, 22.402], [7.36, 7.491, 18.261], [2.72, 6.602, 16.304], [10.779, 2.154, 20.397], [3.774, 8.65, 21.981], [4.301, 8.474, 16.305], [9.588, 2.912, 16.219], [1.084, 6.055, 14.348], [9.036, 1.016, 18.782], [9.021, 4.548, 22.403], [7.284, 5.554, 17.202], [10.775, 10.125, 20.594], [2.031, 8.703, 18.101], [5.911, 3.673, 17.963], [7.272, 4.872, 20.589], [3.675, 7.546, 18.111], [9.153, 6.259, 18.742], [5.524, 7.353, 22.348], [3.772, 7.402, 20.394], [10.784, 7.404, 20.395], [1.183, 8.58, 15.432], [9.022, 5.987, 20.876], [8.938, 8.741, 18.336], [3.77, 4.874, 20.592], [9.023, 0.736, 20.881], [5.525, 9.795, 22.406], [9.022, 9.797, 22.406], [2.025, 9.8, 22.411], [9.354, 4.831, 16.985], [3.5, 2.627, 15.126], [4.815, 5.145, 15.626], [9.528, 7.228, 13.24], [6.159, 5.004, 17.838], [2.606, 0.474, 14.49], [6.627, 8.473, 15.163], [3.329, 1.573, 14.272], [4.822, 5.155, 12.898], [8.53, 0.816, 14.355], [1.98, 4.74, 18.104]]}, "run_times": ["melt and quench of 2 cells with the learned potential PET-MAD, 64 runs (154 atoms): 2,157 to 5,452 s each on 4 vCPUs (AMD EPYC, Intel Xeon).", "r²SCAN relaxation, 128 runs (154 atoms): 102 to 802 s each on 16 vCPUs (AMD EPYC, Intel Xeon).", "HSE06 single point, 4 runs (154 atoms): 323 to 417 s each on 16 vCPUs (AMD EPYC)."]}